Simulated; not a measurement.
{"formula": "Sr2Ag3GaGe4", "space_group": "P-4m2", "property": "plasma frequency and Fermi velocity", "method": {"name": "r²SCAN", "program": "The DFT code and BoltzTraP2 26.3.1", "known_error": "In our tests on 28 metals, its plasma frequencies missed the measured ones by 13% in the median and were mostly too high, most of all in the magnets Fe and FeSn, at 1.7 and 2.6 times the measured."}, "notes": ["BoltzTraP2 interpolated the bands from 594 irreducible k-points. The sums over the Fermi surface are at 300 K, without spin–orbit coupling. The plasma frequency is Drude's, unscreened. All electrons are taken to have one mean free path λ, which isn't calculated. Correlations that make electrons heavier are left out."], "structure": {"cell": {"a": 4.344, "c": 11.415}, "sites": [["Sr", "2g", 0, 0.5, 0.2502], ["Ag", "1a", 0, 0, 0], ["Ag", "2g", 0, 0.5, 0.6383], ["Ga", "1b", 0.5, 0.5, 0], ["Ge", "1c", 0.5, 0.5, 0.5], ["Ge", "1d", 0, 0, 0.5], ["Ge", "2g", 0, 0.5, 0.8643]], "relaxed_in": "r²SCAN", "starting_structure": "a calculated one from the Alexandria database"}, "values": {"plasma_frequency_eV": 4.25, "rms_fermi_velocity_1e5_m_per_s": 7.03, "resistivity_times_mean_free_path_1e-16_ohm_m2": 20.8, "lowest_plasma_frequency_eV": 2.02, "highest_plasma_frequency_eV": 5.0, "resistivity_times_mean_free_path_along_best_axis_1e-16_ohm_m2": 15.5, "resistivity_times_mean_free_path_along_worst_axis_1e-16_ohm_m2": 68.1}, "ground_state": {"method": "r²SCAN", "program": "dft", "energy_above_hull_meV_per_atom": 63, "magnetic_order": "none"}, "notes_on_the_results": {"notes": ["The plasma frequency is 5.00 eV in the ab plane and 2.02 along c, with a root mean square of 4.25. On their own k-mesh, these sums have 0.30 states per eV and atom at the Fermi level.", "The resistivity times λ is 15.5 × 10⁻¹⁶ Ω m² in the ab plane and 68.1 along c, with a harmonic mean of 20.8."]}, "run_times": {"this_property": ["r²SCAN single point with band energies (10 atoms, 196 k-points, bands at 45 k-points): 24 s on 4 vCPUs (AMD EPYC).", "r²SCAN single point with band energies, 6 runs (10 atoms, 196 k-points): from 15 s (bands at 105 k-points) to 42 s (bands at 320 k-points) on 16 vCPUs (AMD EPYC), summing to 2.8 min.", "BoltzTraP2, band interpolation and Boltzmann transport, 4 runs (10 atoms): from 5 s (4 bands, 45 irreducible k-points) to 8 s (4 bands, 105 irreducible k-points) on 4 vCPUs (AMD EPYC), summing to 24 s.", "Together these used 49 vCPU-minutes."]}}